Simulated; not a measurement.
{"formula": "RbInP2O7", "space_group": "P2_1/c", "property": "refractive index and optical absorption", "method": {"name": "r²SCAN by independent particles, moved to HSE06's gap, without excitons, local fields, phonons or spin–orbit coupling", "program": "dft", "known_error": "In our tests on 54 crystals with direct gaps over 1.2 eV, it missed the refractive index measured below the gap by 3% on average, while Abbe numbers were about a quarter too high, and absorption near the edge was often only half the measured."}, "notes": ["The onsets share the error of HSE06's gap. In our tests on 19 crystals other than halides to which it gave over 6 eV, HSE06 missed the measured gap, mostly an edge of absorption, by 0.65 eV on average, and was usually too narrow.", "The remaining notes are on the crystal's structure and ground state.", "The gap in r²SCAN is typically 20 to 30% too narrow, by our tests."], "values": {"refractive_index_at_long_wavelengths": 1.58, "electronic_permittivity": 2.51, "refractive_index_at_589_nm": 1.6, "refractive_index_at_589_nm_by_polarisation": {"at 33° from c": 1.59, "at 49° from a": 1.6, "along b": 1.6}, "birefringence_at_long_wavelengths": 0.01, "birefringence_at_589_nm": 0.011, "abbe_number": 75, "onset_of_direct_absorption_at_1_per_μm_eV": 6.92, "onset_above_band_gap_eV": 0.91, "onset_of_direct_absorption_at_10_per_μm_eV": 7.67, "direct_absorption_at_589_nm_per_μm": 0, "efficiency_of_an_ideal_solar_cell_0.5_μm_thick_by_direct_absorption_percent": 0.0}, "structure": {"cell": {"a": 7.553, "b": 10.481, "c": 8.536, "beta": 105.56}, "sites": [["Rb", "4e", 0.1844, 0.1818, 0.0536], ["In", "4e", 0.2362, 0.5992, 0.2573], ["P", "4e", 0.1302, 0.5988, 0.8257], ["P", "4e", 0.4375, 0.6364, 0.6889], ["O", "4e", 0.0067, 0.0016, 0.2215], ["O", "4e", 0.0755, 0.731, 0.7539], ["O", "4e", 0.1371, 0.5913, 0.0022], ["O", "4e", 0.3232, 0.604, 0.5194], ["O", "4e", 0.335, 0.5687, 0.8109], ["O", "4e", 0.3697, 0.0805, 0.7672], ["O", "4e", 0.4528, 0.7217, 0.2302]], "relaxed_in": "r²SCAN", "starting_structure": "a measured one from the Crystallography Open Database"}, "ground_state": {"method": "r²SCAN", "program": "dft", "energy_above_hull_meV_per_atom": 0, "magnetic_order": "none"}, "notes_on_the_results": {"notes": ["Every transition is moved up by 1.16 eV, which makes the least direct gap 6.06 eV, as in HSE06. The band gap in HSE06 is 6.01 eV, and without phonons nothing is absorbed between the two.", "The transition across r²SCAN's least direct gap, at Γ, is forbidden or nearly so: its Kane energy 2|p|²/m is under 0.01 eV. The first transition at that point whose mean Kane energy is 1 eV or more lies 1.58 eV higher.", "Direct absorption that is under 1 per μm, but can still matter in a thick piece, begins at the least direct gap of 6.06 eV.", "Some polarisation reaches 1 per μm at 6.67 eV, and at 7.15 eV all of them do, a spread of 0.48 eV. The first polarisation lies along b and the last at 31° from c, 90° apart.", "Up to 13 eV, the mean ε₂, smoothed by 0.1 eV, has peaks of 1.1 at 8.3 eV and 2.9 at 11.4 eV."]}, "run_times": {"this_property": ["HSE06 single point with band energies (44 atoms, 8 k-points, bands at 4 k-points): 31 s on 32 vCPUs (AMD EPYC).", "r²SCAN single point with independent-particle optics (44 atoms, 36 k-points, 284 bands, k·p interpolation between the k-points): 58 s on 16 vCPUs (AMD EPYC).", "r²SCAN single point with independent-particle optics (44 atoms, 36 k-points, 1 k-point for the optics, 85 empty bands): 29 s on 16 vCPUs (AMD EPYC).", "Together these used 40 vCPU-minutes."]}}